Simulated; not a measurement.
{"material": "amorphous SiO₂/largely crystalline HfO₂ with an oxide layer of 50% La and 50% Ra", "family": "dipole layers between amorphous silica and largely crystalline hafnia", "design": {"dopant": "La", "codopant": "Ra", "share": 50}, "added_cations_1e14_per_cm2": {"La": 3.63, "Ra": 3.63}, "method": "Learned potentials made this structure. NEP89 quenched the two films, and PET-MAD relaxed them, and then, with every mass set to 25 u, melted the middle of the stack at 5000 K, held it at 3200 K for 4.5 ps, cooled it to 1400 K in 9 ps and then to 100 K, and relaxed it. r²SCAN at 500 eV (PAW, Γ point, dipole correction) then relaxed it for up to 12 steps, towards 0.12 eV/Å. Atoms tagged 0 stayed where the potentials put them, and those tagged 2 moved as one body. The undoped stacks' and crystalline oxides' values were calculated beforehand in the DFT code, with the same PAW files. A threshold shift is the vacuum step of a blank, which is the same stack with a layer of HfO₂, less this stack's.", "check_against_measurements": "This method missed its check: for six elements, differences between mean shifts were 0.32 V off, where 0.25 was allowed and predicting no change gives 0.44. That supports a large change's direction, and not its size. The other quantities are unchecked. No measured shift was compared for Ra.", "limits": "There is no silicon channel, gate metal or fixed charge, and the layer was put at the interface by hand. The potentials have no explicit long-range electrostatics. PET-MAD's energies favour large dipoles more than r²SCAN's do, so it probably exaggerates differences between layers. The slab's free faces can set its gap. The melt's height is fixed by an assumed volume for each oxide, which the added thickness mostly repeats.", "note": "This is one small glass. Its step scatters from glass to glass by 0.6 to 1.2 V, depending on the layer, so only the mean of many is a prediction. A state's shares are as the DFT code divides it among the atoms, and another division would give other shares.", "zero_of_the_shifts": "The blank only adds HfO₂ to HfO₂, which should shift nothing, yet its vacuum step lies 0.26 ± 0.05 V from that of the stack with no layer, for an unknown cause. So the zero of these shifts is unsure by about that much, and those from the blank were mostly more negative than the measured ones.", "threshold_shift_of_all_cells_V": {"mean": -1.103, "standard_error": 0.084, "cells": 127, "mean_from_the_stack_with_no_layer": -0.842}, "r2SCAN": {"vacuum_step_hafnia_less_silica_eV": -0.209, "slab_gap_eV": 3.899, "highest_filled_state_shares": {"O": 0.95, "Si": 0.0, "Hf": 0.05, "La": 0.0, "Ra": 0.0}, "lowest_empty_state_shares": {"O": 0.51, "Si": 0.04, "Hf": 0.21, "La": 0.15, "Ra": 0.09}, "threshold_shift_V": -1.399, "largest_force_left_eV_per_angstrom": 0.139, "dopants": {"La": {"effective_coordination_number": 4.58, "oxygen_bond_angstrom": 2.381, "share_of_its_oxygens_on_Si": 0.63, "share_of_its_oxygens_on_Hf": 0.58}, "Ra": {"effective_coordination_number": 6.98, "oxygen_bond_angstrom": 2.871, "share_of_its_oxygens_on_Si": 0.38, "share_of_its_oxygens_on_Hf": 0.69}}, "Si_O_Si_bridges": 40, "oxygens_on_one_Si": 16, "O_O_bonds": 0}, "structure_from_the_learned_potentials": {"cell_angstrom": [10.5, 10.5, 30.0], "elements": "O O O Si O Si O Si O O O Si Si O Si O Si O O Si O O O Si Si O O O Si Si O Si O Si O Si O Si O Si O O Si O Si O O O O Si O O O O O O O O O O Si O Si O Si O O O O O Si O Hf Hf O Hf O O O O O O Hf O Hf Hf O Hf O Hf O O O O O Hf Hf Hf O O Hf O Hf O O O O Hf Hf O O O Hf O O O Hf O O Hf O O O Hf O O O O O O Hf O Hf O O O Hf O O Hf O O Hf O O O O La Ra La Ra La O O Ra O O Ra O O O La", "tags": "111010011010001111101001000000111001010101100100101101010011110010001110222112122122121111221112111212121121212122121122212221212111212212121221111111111111111111", "positions_angstrom": [[2.945, 5.772, 10.195], [2.298, 3.417, 10.568], [4.604, 0.573, 10.074], [3.048, 6.274, 8.667], [5.525, 8.948, 14.814], [3.704, 4.766, 6.202], [3.866, 1.414, 7.712], [4.286, 9.594, 10.653], [7.845, 9.572, 16.378], [5.513, 8.206, 5.587], [6.215, 6.4, 10.262], [8.765, 9.824, 6.52], [5.03, 0.634, 8.529], [2.208, 0.648, 5.763], [0.76, 7.156, 11.66], [4.49, 9.484, 12.244], [5.659, 7.456, 9.19], [9.975, 7.361, 12.744], [8.6, 1.489, 10.033], [8.962, 6.721, 6.711], [6.398, 1.341, 13.472], [8.94, 5.704, 7.99], [10.147, 10.12, 5.675], [5.45, 1.737, 14.739], [7.987, 1.631, 8.506], [7.657, 6.452, 5.74], [0.04, 3.918, 9.148], [5.44, 9.821, 7.637], [5.764, 9.775, 6.03], [8.961, 4.293, 8.787], [2.773, 9.396, 10.037], [9.776, 7.228, 14.384], [0.5, 0.299, 10.131], [3.611, 1.467, 6.112], [2.461, 5.691, 5.599], [10.323, 1.026, 13.86], [8.666, 0.412, 7.709], [9.952, 1.262, 10.899], [1.766, 6.825, 7.846], [1.232, 9.478, 9.482], [6.324, 6.992, 7.784], [7.888, 4.369, 10.04], [3.56, 4.423, 10.916], [6.371, 1.542, 8.579], [6.106, 6.777, 6.179], [9.571, 0.663, 12.37], [8.414, 3.063, 7.857], [5.112, 5.533, 5.776], [0.578, 8.123, 10.27], [1.471, 6.856, 6.236], [5.684, 8.821, 10.102], [2.06, 7.56, 12.5], [4.819, 0.511, 5.435], [0.542, 5.48, 11.298], [8.879, 8.308, 7.116], [5.053, 4.081, 10.318], [3.632, 4.993, 7.822], [3.628, 3.132, 5.789], [6.204, 1.046, 16.081], [10.485, 2.764, 11.344], [9.427, 9.233, 16.581], [0.291, 6.186, 15.131], [1.202, 9.896, 6.182], [1.726, 8.403, 5.702], [6.458, 4.869, 10.726], [1.096, 9.805, 7.786], [4.09, 7.516, 8.865], [7.354, 10.024, 5.703], [6.62, 4.868, 12.305], [3.59, 4.483, 12.516], [0.77, 4.0, 10.592], [10.402, 6.494, 5.969], [4.126, 9.351, 24.131], [9.383, 9.346, 24.143], [5.273, 0.598, 24.565], [0.287, 7.698, 19.363], [4.777, 5.502, 19.882], [0.347, 2.346, 22.746], [1.195, 0.193, 13.954], [5.598, 5.85, 22.746], [5.269, 4.1, 24.56], [3.843, 7.976, 19.612], [4.122, 5.847, 24.13], [8.129, 2.346, 22.56], [5.855, 9.415, 16.774], [1.464, 0.598, 23.028], [5.05, 7.562, 17.244], [3.029, 8.461, 17.775], [0.39, 4.455, 17.128], [8.287, 5.883, 20.45], [0.35, 9.348, 22.748], [8.124, 5.849, 22.559], [7.282, 5.972, 18.666], [9.951, 2.562, 19.512], [6.578, 9.101, 18.807], [1.459, 7.596, 23.024], [8.142, 2.133, 20.315], [1.018, 3.776, 18.952], [6.755, 7.483, 20.905], [2.833, 0.602, 24.504], [0.541, 0.691, 19.211], [0.026, 7.592, 24.558], [2.865, 5.935, 20.253], [5.268, 7.598, 24.561], [1.872, 2.027, 18.527], [6.788, 0.626, 20.935], [8.087, 0.598, 24.521], [5.668, 7.151, 19.174], [4.123, 2.347, 24.133], [9.966, 5.64, 19.365], [2.872, 5.844, 22.541], [4.108, 10.123, 17.491], [1.46, 4.096, 23.026], [2.878, 9.359, 22.543], [8.302, 6.623, 14.733], [5.604, 9.351, 22.751], [1.819, 5.749, 16.493], [7.381, 1.905, 18.479], [2.829, 4.099, 24.499], [9.381, 2.343, 24.143], [0.344, 5.845, 22.743], [1.693, 4.365, 20.767], [8.084, 7.598, 24.516], [6.714, 4.098, 23.042], [0.026, 4.095, 24.56], [9.0, 0.901, 14.788], [2.876, 2.346, 22.542], [1.386, 9.37, 18.647], [2.83, 7.6, 24.493], [9.195, 0.165, 20.0], [7.787, 9.367, 20.441], [8.242, 3.352, 16.171], [9.378, 5.844, 24.142], [2.768, 4.677, 18.343], [8.083, 4.097, 24.516], [8.133, 9.356, 22.56], [8.19, 1.457, 16.646], [0.03, 0.595, 24.563], [1.528, 7.413, 20.894], [6.718, 0.599, 23.045], [1.442, 0.563, 20.903], [5.603, 2.348, 22.752], [6.713, 7.599, 23.043], [3.011, 4.649, 15.458], [1.812, 6.806, 18.346], [7.46, 4.022, 20.729], [9.661, 7.973, 17.576], [2.608, 2.907, 14.016], [3.94, 0.172, 20.466], [2.877, 9.217, 14.018], [8.614, 3.839, 13.473], [8.845, 5.501, 16.938], [9.165, 7.843, 20.488], [5.298, 3.314, 14.999], [5.109, 5.892, 14.156], [9.89, 0.192, 17.233], [9.962, 8.719, 15.096], [4.938, 3.411, 17.875], [3.972, 1.074, 14.563], [0.343, 2.566, 14.012], [2.597, 7.68, 15.964], [6.835, 9.759, 13.223]]}, "structure_after_r2SCAN": {"cell_angstrom": [10.5, 10.5, 30.0], "elements": "O O O Si O Si O Si O O O Si Si O Si O Si O O Si O O O Si Si O O O Si Si O Si O Si O Si O Si O Si O O Si O Si O O O O Si O O O O O O O O O O Si O Si O Si O O O O O Si O Hf Hf O Hf O O O O O O Hf O Hf Hf O Hf O Hf O O O O O Hf Hf Hf O O Hf O Hf O O O O Hf Hf O O O Hf O O O Hf O O Hf O O O Hf O O O O O O Hf O Hf O O O Hf O O Hf O O Hf O O O O La Ra La Ra La O O Ra O O Ra O O O La", "tags": "111010011010001111101001000000111001010101100100101101010011110010001110222112122122121111221112111212121121212122121122212221212111212212121221111111111111111111", "positions_angstrom": [[2.964, 5.77, 10.191], [2.343, 3.383, 10.402], [4.557, 0.562, 10.059], [3.048, 6.274, 8.667], [5.43, 8.452, 14.679], [3.704, 4.766, 6.202], [3.866, 1.414, 7.712], [4.256, 9.563, 10.621], [7.718, 9.041, 16.109], [5.513, 8.206, 5.587], [6.274, 6.443, 10.241], [8.765, 9.824, 6.52], [5.03, 0.634, 8.529], [2.208, 0.648, 5.763], [0.681, 7.05, 11.57], [4.303, 9.336, 12.178], [5.662, 7.475, 9.189], [9.85, 7.188, 12.589], [8.635, 1.521, 10.012], [8.962, 6.721, 6.711], [6.345, 0.818, 13.249], [8.94, 5.704, 7.99], [10.147, 10.12, 5.675], [5.423, 1.308, 14.498], [7.987, 1.631, 8.506], [7.657, 6.452, 5.74], [0.04, 3.918, 9.148], [5.44, 9.821, 7.637], [5.764, 9.775, 6.03], [8.961, 4.293, 8.787], [2.76, 9.355, 9.941], [9.695, 6.818, 14.195], [0.507, 0.24, 10.086], [3.611, 1.467, 6.112], [2.461, 5.691, 5.599], [10.244, 0.754, 13.787], [8.666, 0.412, 7.709], [9.984, 1.202, 10.85], [1.766, 6.825, 7.846], [1.224, 9.413, 9.449], [6.324, 6.992, 7.784], [7.893, 4.369, 10.034], [3.576, 4.388, 10.859], [6.371, 1.542, 8.579], [6.106, 6.777, 6.179], [9.521, 0.546, 12.259], [8.414, 3.063, 7.857], [5.112, 5.533, 5.776], [0.539, 8.057, 10.199], [1.471, 6.856, 6.236], [5.682, 8.857, 10.049], [1.948, 7.443, 12.439], [4.819, 0.511, 5.435], [0.568, 5.391, 11.23], [8.879, 8.308, 7.116], [5.082, 4.123, 10.264], [3.632, 4.993, 7.822], [3.628, 3.132, 5.789], [6.116, 0.503, 15.824], [10.619, 2.652, 11.334], [9.293, 8.706, 16.427], [0.205, 5.713, 14.833], [1.202, 9.896, 6.182], [1.726, 8.403, 5.702], [6.474, 4.916, 10.718], [1.096, 9.805, 7.786], [4.09, 7.516, 8.865], [7.354, 10.024, 5.703], [6.608, 4.891, 12.287], [3.526, 4.321, 12.449], [0.812, 3.93, 10.55], [10.402, 6.494, 5.969], [3.995, 8.62, 23.872], [9.252, 8.615, 23.884], [5.142, -0.133, 24.306], [0.172, 7.081, 19.138], [4.667, 4.773, 19.623], [0.216, 1.615, 22.487], [1.152, -0.008, 13.797], [5.467, 5.119, 22.486], [5.138, 3.37, 24.301], [3.686, 7.218, 19.333], [3.991, 5.117, 23.871], [7.998, 1.616, 22.301], [5.719, 8.846, 16.639], [1.333, -0.133, 22.769], [4.957, 6.966, 17.002], [2.899, 7.808, 17.532], [0.252, 3.908, 16.847], [8.161, 5.18, 20.179], [0.219, 8.617, 22.488], [7.993, 5.119, 22.3], [7.188, 5.325, 18.399], [9.734, 1.906, 19.168], [6.439, 8.436, 18.594], [1.328, 6.866, 22.765], [7.973, 1.44, 20.068], [0.79, 3.198, 18.699], [6.617, 6.769, 20.644], [2.702, -0.128, 24.244], [0.432, 0.084, 18.971], [-0.105, 6.862, 24.299], [2.765, 5.206, 20.03], [5.138, 6.868, 24.302], [1.727, 1.462, 18.274], [6.662, -0.107, 20.696], [7.956, -0.132, 24.262], [5.538, 6.422, 18.92], [3.992, 1.617, 23.873], [9.851, 4.973, 19.102], [2.741, 5.114, 22.282], [3.939, 9.535, 17.264], [1.329, 3.365, 22.766], [2.747, 8.628, 22.284], [8.211, 6.3, 14.587], [5.473, 8.62, 22.492], [1.669, 5.172, 16.185], [7.088, 1.244, 18.297], [2.698, 3.368, 24.24], [9.25, 1.613, 23.883], [0.213, 5.114, 22.483], [1.515, 3.654, 20.54], [7.953, 6.868, 24.257], [6.583, 3.368, 22.783], [-0.105, 3.364, 24.301], [8.897, 0.377, 14.623], [2.745, 1.615, 22.283], [1.272, 8.766, 18.403], [2.699, 6.869, 24.234], [9.077, -0.51, 19.757], [7.695, 8.663, 20.189], [8.174, 2.783, 16.054], [9.247, 5.113, 23.882], [2.538, 4.145, 18.186], [7.952, 3.366, 24.257], [8.002, 8.625, 22.301], [8.045, 0.949, 16.552], [-0.101, -0.136, 24.304], [1.407, 6.686, 20.629], [6.587, -0.132, 22.786], [1.304, -0.119, 20.657], [5.472, 1.618, 22.493], [6.582, 6.868, 22.784], [2.903, 3.936, 15.337], [1.564, 6.259, 17.952], [7.345, 3.327, 20.52], [9.43, 7.45, 17.428], [2.403, 2.503, 13.625], [3.855, -0.532, 20.254], [2.872, 8.934, 13.926], [8.086, 3.073, 13.245], [8.727, 4.955, 16.646], [9.049, 7.128, 20.278], [5.538, 2.882, 14.756], [5.022, 5.557, 14.304], [9.746, -0.343, 17.062], [9.936, 8.276, 14.973], [4.365, 2.464, 17.461], [3.869, 0.839, 14.427], [0.126, 2.303, 14.031], [2.585, 7.062, 15.687], [7.215, 9.292, 13.546]]}, "run_times": ["melt and quench of 2 cells with the learned potential PET-MAD, 64 runs (162 atoms): 2,928 to 5,736 s each on 4 vCPUs (AMD EPYC, Intel Xeon).", "r²SCAN relaxation, 128 runs (162 atoms): 255 to 2,929 s each on 16 vCPUs (AMD EPYC, Intel Xeon).", "HSE06 single point, 4 runs (162 atoms): 498 to 577 s each on 16 vCPUs (AMD EPYC)."]}